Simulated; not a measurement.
{"material": "amorphous Y₃₈Zn₃₆Si₂₆ oxide", "nominal_atomic_percent": {"O": 59.18, "Si": 10.61, "Y": 15.51, "Zn": 14.69}, "how_its_cells_were_made": "The learned potential PET-MAD-S 1.6 cooled 6 melts of about 102 atoms (starting temperature 3500 to 4200 K) at 78 to 92 K/ps, with its pressure corrected to DFT's, to 45% of their starting temperature, and then to 300 K in a few ps. VASP, in r²SCAN+rVV10 without spin, then relaxed each glass's atoms and volume at 0 K. Springs kept the hot anions from pairing. So fast a quench leaves more disorder than a real glass has, and the composition may really crystallise or unmix.", "cell": "Number 4 of 6. One cell's values scatter about the glass's.", "atoms_in_the_cell": {"O": 61, "Si": 11, "Y": 16, "Zn": 15}, "structure": {"method": "A learned potential's quench, last relaxed in r²SCAN+rVV10 by our DFT code.", "cubic_cell_side_angstrom": 11.098, "positions_angstrom": {"O": [[5.77, 8.35, 0.89], [5.52, 7.93, 9.19], [0.29, 5.0, 3.15], [10.98, 3.42, 0.09], [6.54, 2.27, 5.13], [0.46, 3.66, 7.75], [1.55, 2.14, 1.72], [4.75, 1.23, 10.04], [11.0, 9.16, 8.2], [11.02, 0.92, 4.32], [8.63, 8.75, 10.15], [6.59, 2.81, 8.24], [9.53, 2.98, 3.87], [9.43, 8.99, 5.14], [10.41, 5.34, 5.91], [2.39, 5.21, 9.65], [0.75, 7.83, 6.05], [7.19, 3.85, 2.65], [7.14, 5.31, 9.19], [10.09, 1.69, 1.8], [6.87, 10.6, 9.38], [2.86, 4.62, 1.16], [3.54, 9.55, 0.03], [6.99, 10.3, 5.74], [2.57, 5.62, 6.64], [3.34, 8.0, 2.15], [4.12, 0.56, 4.84], [2.01, 3.17, 4.57], [0.42, 0.69, 10.89], [2.9, 9.03, 4.48], [1.98, 0.31, 6.03], [8.97, 10.51, 7.17], [5.66, 3.32, 0.39], [2.31, 10.32, 8.87], [10.24, 5.77, 9.3], [7.71, 8.07, 6.96], [0.59, 9.16, 10.54], [8.5, 0.49, 3.48], [4.46, 7.75, 6.53], [8.09, 9.29, 2.14], [3.6, 2.24, 6.93], [6.03, 10.72, 3.18], [8.58, 5.86, 3.78], [7.37, 0.36, 1.01], [8.85, 1.62, 9.33], [1.97, 7.67, 8.69], [1.93, 10.29, 2.39], [3.87, 6.81, 11.01], [8.16, 3.75, 0.28], [0.84, 7.98, 3.17], [6.61, 5.06, 6.59], [2.42, 2.42, 9.78], [4.74, 4.55, 8.43], [1.25, 6.66, 0.36], [6.21, 7.7, 4.29], [11.07, 0.74, 7.89], [4.52, 10.85, 7.17], [6.57, 5.79, 1.0], [9.01, 2.67, 6.43], [4.02, 1.91, 2.59], [9.59, 6.52, 1.36]], "Si": [[2.56, 5.78, 0.05], [1.29, 9.07, 9.04], [8.25, 9.4, 6.17], [0.23, 1.98, 0.77], [9.8, 1.43, 3.39], [6.32, 4.42, 8.08], [6.78, 4.18, 1.13], [3.52, 0.71, 6.34], [7.48, 10.76, 2.5], [4.16, 8.25, 0.77], [2.22, 8.82, 3.04]], "Y": [[0.08, 10.23, 6.24], [7.38, 1.22, 6.8], [3.66, 2.48, 0.61], [10.29, 7.42, 10.66], [10.38, 7.01, 4.59], [9.5, 4.39, 2.09], [3.85, 6.58, 8.35], [6.94, 1.69, 10.38], [9.7, 10.71, 9.33], [11.04, 3.32, 5.55], [5.11, 9.52, 4.93], [0.53, 6.04, 7.56], [7.36, 7.26, 2.56], [7.77, 4.02, 4.93], [2.27, 1.04, 3.68], [4.63, 10.27, 9.26]], "Zn": [[1.7, 10.33, 0.49], [0.45, 6.51, 2.02], [4.13, 2.66, 8.77], [5.51, 1.55, 3.72], [10.03, 2.44, 8.11], [8.87, 4.66, 9.86], [1.9, 3.99, 2.77], [2.64, 7.56, 5.81], [6.15, 6.62, 10.45], [7.24, 9.6, 0.18], [1.03, 3.79, 9.62], [6.24, 6.94, 6.06], [7.26, 8.68, 8.72], [1.51, 1.02, 8.92], [2.94, 3.86, 6.15]]}}, "density": {"method": "The volume that VASP's r²SCAN+rVV10 gave after the learned potential's quench.", "known_error": "It was 4% from the measured density (root mean square) in 45 oxide glasses and dense films.", "g_per_cm3": 4.48}, "thermal_conductivity": {"method": "Calculated by the harmonic theory of Allen and Feldman, in r²SCAN+rVV10 without spin, by our plane-wave PAW DFT code. That relaxed the cell's atoms again at its volume, to 0.003 eV/Å, and found its force constants by perturbation theory, at 500 eV and Γ. They were interpolated to 4×4×4 wavevectors, with the long-ranged forces of the Born charges. A mode's diffusivity sums its couplings to the others by the heat flux, and we gave that sum's delta function a Gaussian's standard deviation of 1 meV, which is four spacings of the lower half of the modes. The modes have Bose–Einstein statistics, and the structure is frozen at every temperature. Anharmonicity, the long free paths of sound waves, any electrons' heat and a film's interfaces are left out.", "known_error": "It usually reads low, and it failed its check on films. For about 55 bulk oxide glasses at room temperature, it gave a median 0.8 of the measured value, and 0.65 to 1.1 for eight in ten. About a quarter of those were measured as diffusivities, which we multiplied by our own heat capacities. For 19 oxide and nitride films the median was 0.8 too, but that range was 0.5 to 1.6, and it predicted the changes between one laboratory's films no better than assuming none. In–Zn and In–Ga–Zn oxides read 0.45 to 0.75, and no oxide of Hf or Zr could be checked. Other temperatures are nearly unchecked, and the cold values can be much lower still, as Si₃N₄'s was at 100 K.", "cautions": ["Some of these results are doubtful; see the notes after them."], "at_300_k_w_per_m_k": 0.743, "along_x_y_and_z_at_300_k_w_per_m_k": [0.721, 0.716, 0.793], "by_temperature_w_per_m_k": {"100 K": 0.426, "150 K": 0.559, "200 K": 0.645, "250 K": 0.703, "300 K": 0.743, "400 K": 0.794, "500 K": 0.823, "600 K": 0.84}, "notes_on_the_results": {"cautions": ["In this cell, some interpolated modes away from Γ are imaginary, and are left out."]}}, "dielectric_response": {"method": "Perturbation theory in r²SCAN+rVV10 by our DFT code, on a shifted 2×2×2 mesh, with the ions' part from the harmonic modes at Γ. One soft mode can dominate that part in a cell.", "known_error": "These weren't themselves checked against measurements. In 356 oxide cells both constants were a median 2% above those of a method in VASP, whose static constant erred by about 25% against measured oxides. That one was 1.6 to 1.8 times too high for five of nine films with much La or Zr, and only 0.4 to 0.6 of the four highest measured constants, those of Nb₂O₅, SrTa₂O₆, LaLuO₃ and a bismuth borate.", "electronic_dielectric_constant": 3.37, "static_dielectric_constant": 12.0, "mean_born_charges_e": {"O": -2.04, "Si": 3.2, "Y": 3.7, "Zn": 2.01}}, "run_times": ["r²SCAN+rVV10 relaxation, perturbation theory with a field and Allen–Feldman sums in our DFT code (103 atoms): 652 s on 16 vCPUs (AMD EPYC)."]}